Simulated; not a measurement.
{"formula": "SiAsS", "space_group": "P-1", "property": "orbital make-up of the electronic states", "method": {"name": "r²SCAN+rVV10, with Löwdin's projections of the states", "program": "our DFT code", "known_error": "In our tests on 61 crystals, our DFT code and VASP agreed within 0.05 eV on a centre and 1 point on a share nine times in ten, but another choice of orbitals often changes a share by 10 to 60% of itself, and typically moves a centre by 0.1 eV, or by 0.3 for an early metal's d and 0.7 for a metal's p."}, "notes": ["Our DFT code projects the states on free atoms' orbitals, made orthogonal by Löwdin's method, and our own script averages over energy, so counts and shares are approximate.", "A shell's centre is the mean energy of the middle 80% of its filled states, over all its element's atoms, and its marks are the means around their 10% and 90% points. Its count includes its share of the bonds, so a formally empty shell has one too.", "Energies are from the valence-band top, and states are counted down to −17 eV. A shell may have gaps between its marks, so its centre is a mean and needn't be a level. Weight in a distant band can pull a mark far out, and the centre too.", "The shares of the highest filled and the lowest empty state are means over any states that are degenerate with them. Those within 0.3 eV can differ, since a flatter band nearby can outweigh that state.", "The rest of the states lies in shells that aren't named, such as most elements' outer s, or in no orbital, as between the atoms.", "The remaining notes are on the crystal's structure and ground state.", "The gap in r²SCAN+rVV10 is typically 20 to 30% too narrow, by our tests."], "structure": {"cell": {"a": 4.395, "b": 5.847, "c": 6.075, "alpha": 66.33, "beta": 78.28, "gamma": 89.91}, "sites": [["Si", "2i", 0.0006, 0.2602, 0.4987], ["As", "2i", 0.4016, 0.0789, 0.3075], ["S", "2i", 0.1311, 0.3933, 0.7529]], "relaxed_in": "r²SCAN+rVV10", "starting_structure": "a calculated one from the Alexandria database"}, "values": {"filled_shells": {"Si 3p": {"electrons_per_atom": 2.3, "centre_eV": null, "lower_mark_eV": null, "upper_mark_eV": -2.1}, "As 4s": {"electrons_per_atom": 1.7, "centre_eV": -10.04, "lower_mark_eV": -13.1, "upper_mark_eV": -3.5}, "As 4p": {"electrons_per_atom": 3.4, "centre_eV": -2.95, "lower_mark_eV": -7.4, "upper_mark_eV": -0.8}, "S 3p": {"electrons_per_atom": 4.6, "centre_eV": -3.54, "lower_mark_eV": -7.0, "upper_mark_eV": -1.5}}, "shares_within_0.3_eV_of_the_valence_band_top_percent": {"As 4p": 74, "S 3p": 14, "Si 3p": 5, "As 4s": 4, "the rest": 3}, "shares_within_0.3_eV_of_the_conduction_band_bottom_percent": {"As 4p": 35, "Si 3p": 32, "As 4s": 6, "S 3p": 6, "the rest": 22}, "shares_of_the_highest_filled_state_percent": {"As 4p": 81, "S 3p": 9, "As 4s": 4, "Si 3p": 3, "the rest": 3}, "shares_of_the_lowest_empty_state_percent": {"As 4p": 37, "Si 3p": 34, "As 4s": 6, "S 3p": 2, "the rest": 22}}, "ground_state": {"method": "r²SCAN+rVV10", "program": "our DFT code", "energy_above_hull_meV_per_atom": 67, "magnetic_order": "none"}, "notes_on_the_results": {"notes": ["Part of Si 3p lies far down, among the s bands, which pull its lower mark down to −13.7 eV, and can pull its centre too, which comes out at −6.18 eV, so neither is given as a value."]}, "run_times": {"this_property": ["Our DFT code, r²SCAN+rVV10 single point with density of states (6 atoms, 150 k-points, 1,430-point k-mesh for the density of states): 15 s on 16 vCPUs (AMD EPYC)."]}}